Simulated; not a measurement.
{"formula": "IrF4", "space_group": "P2_12_12_1", "property": "a calculation that gave no result", "of": {"calculation": "magnetocrystalline anisotropy", "settings": {"functional": "r2SCAN", "self-consistent": false}}, "method": {"name": "magnetocrystalline anisotropy, for the crystal as relaxed in r²SCAN", "program": "dft"}, "notes": ["The remaining notes are on the crystal's structure and ground state.", "With spin–orbit coupling a gap in r²SCAN is usually too narrow, so it needn't be nearer the real one than the gap without.", "The magnetic orders were compared without spin–orbit coupling, which is strong on Ir, and can change which is lowest.", "r²SCAN can choose the wrong magnetic order, or give one to a crystal that really has none."], "caution": "The crystal's structure or ground state is in some doubt; see the notes after the results.", "structure": {"cell": {"a": 4.98, "b": 5.502, "c": 9.152}, "sites": [["Ir", "4a", 0.1624, 0.1284, 0.1216], ["F", "4a", 0.0319, 0.8622, 0.7376], ["F", "4a", 0.0278, 0.8362, 0.2305], ["F", "4a", 0.1804, 0.0844, 0.49], ["F", "4a", 0.1784, 0.6104, 0.4982]], "relaxed_in": "r²SCAN", "starting_structure": "a calculated one from the Open Quantum Materials Database"}, "ground_state": {"method": "r²SCAN", "program": "dft", "energy_above_hull_meV_per_atom": 19, "magnetic_order": "ferromagnetic"}, "notes_on_the_results": {"notes": ["The anisotropy is not settled, since the spins' response to spin–orbit coupling could not be solved in second variation. Self-consistent runs, which don't need that response, weren't made.", "The remaining notes are on the crystal's structure and ground state.", "Another structure of this formula, one from the Materials Project in space group Fdd2, lies 19 meV per atom below the crystal.", "Without a U, the gap in r²SCAN of a compound with moments on an open d shell can be several times too narrow."]}, "run_times": {"this_calculation": ["r²SCAN single point with force-theorem magnetic anisotropy, stopped by an error (20 atoms, 64 k-points, spin-polarised): 70 s on 16 vCPUs (AMD EPYC).", "r²SCAN single point (20 atoms, 64 k-points, spin-polarised): 75 s on 4 vCPUs (AMD EPYC).", "pymatgen, Ewald sums of magnetic dipoles: 1 s on 4 vCPUs (AMD EPYC).", "Together these used 24 vCPU-minutes."]}}